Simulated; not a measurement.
{"formula": "ZrIn", "space_group": "P4/mmm", "property": "electric field gradients and quadrupole couplings", "method": {"name": "r²SCAN", "program": "dft", "known_error": "In our tests on 74 crystals, 83 quadrupole couplings of various elements lay typically 10% from the measured ones, and within 25% four times in five, though small ones can be far off."}, "notes": ["The gradients are for atoms at rest. Vzz is the tensor's principal value of largest size. A coupling is the size of eQVzz/h, for the isotope's tabulated quadrupole moment Q (Stone, IAEA, INDC(NDS)-0833, 2021).", "Spin–orbit coupling is left out, which can move the gradients at and beside In. In our tests it moved some heavy elements' by next to nothing, and Bi's in Bi₂Se₃ by over half."], "caution": "Some of these results are doubtful; see the notes after them.", "structure": {"cell": {"a": 3.146, "c": 4.432}, "sites": [["Zr", "1a", 0, 0, 0], ["In", "1d", 0.5, 0.5, 0.5]], "relaxed_in": "r²SCAN", "starting_structure": "a calculated one from the Materials Project"}, "values": {"sites": {"Zr": {"Vzz_1e21_V_per_m2": 5.28, "asymmetry": 0.0, "isotope": "91Zr", "quadrupole_coupling_size_MHz": 22.5, "highest_NQR_line_MHz": 6.75}, "In": {"Vzz_1e21_V_per_m2": -14.9, "asymmetry": 0.0, "Vzz_axis": "along c", "isotope": "115In", "quadrupole_coupling_size_MHz": 277, "highest_NQR_line_MHz": 46.2}}}, "ground_state": {"method": "r²SCAN", "program": "dft", "energy_above_hull_meV_per_atom": 0, "magnetic_order": "none"}, "notes_on_the_results": {"notes": ["By Löwdin's projections, In's p orbital along the axis of Vzz holds 0.96 electrons, and the two across it 0.72 each on average. These counts move charge from anions to cations, so they compare only between sites with like neighbours, and to about 0.03 electron. In our tests such counts followed large changes of a gradient, but not always those of about 10%.", "At Zr, a coarser mesh of k-points may change the gradient by up to a quarter, or by 0.04 × 10²¹ V/m² where it is small."]}, "run_times": {"this_property": ["r²SCAN single point with electric field gradients, 2 runs (2 atoms): 12 s (8,424 k-points) and 21 s (22,500 k-points) on 4 vCPUs (AMD EPYC).", "r²SCAN single point (2 atoms, 4,840 k-points): 9 s on 4 vCPUs (AMD EPYC).", "Together these used 2.8 vCPU-minutes."]}}